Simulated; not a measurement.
{"material": "amorphous SiO₂/largely crystalline HfO₂ with an oxide layer of 50% W and 50% Zr, at 10.9×10¹⁴ cations/cm²", "family": "thinner and thicker dipole layers between amorphous silica and largely crystalline hafnia", "design": {"dopant": "Zr", "codopant": "W", "share": 50, "cations": 12}, "added_cations_1e14_per_cm2": {"W": 5.44, "Zr": 5.44}, "method": "Learned potentials made this structure. NEP89 quenched the two films, and PET-MAD relaxed them, and then, with every mass set to 25 u, melted the middle of the stack at 5000 K, held it at 3200 K for 4.5 ps, cooled it to 1400 K in 9 ps and then to 100 K, and relaxed it. r²SCAN at 500 eV (PAW, Γ point, dipole correction) then relaxed it for up to 12 steps, towards 0.12 eV/Å. Atoms tagged 0 stayed where the potentials put them, and those tagged 2 moved as one body. The undoped stacks' and crystalline oxides' values were calculated beforehand in the DFT code, with the same PAW files. A threshold shift is the vacuum step of a blank, which is the same stack with a layer of HfO₂, less this stack's. The blank's layer has as many cations as this one. What HSE06 adds to the blank is taken from a blank with eight. No cell was tested for whether bonds still join the silica to the hafnia.", "check_against_measurements": "At this dose the method failed its check. With La, Al and Y, mean shifts from the blank were 0.37 V off, where predicting no shift gives 0.29, though the three came out in the measured order. From the stack with no layer, which wasn't the check's zero, they were 0.20 V off. The measured values were interpolated or scaled from other doses, and the other elements and quantities are unchecked at this one. No measured shift was compared for W. No measured shift was compared for Zr.", "limits": "There is no silicon channel, gate metal or fixed charge, and the layer was put at the interface by hand. The potentials have no explicit long-range electrostatics. PET-MAD's energies favour large dipoles more than r²SCAN's do, so it probably exaggerates differences between layers. The slab's free faces can set its gap. The melt's height is fixed by an assumed volume for each oxide, which the added thickness mostly repeats.", "note": "This is one small glass. Its step scatters from glass to glass by 0.6 to 1.2 V, depending on the layer, so only the mean of many is a prediction. A state's shares are as the DFT code divides it among the atoms, and another division would give other shares.", "zero_of_the_shifts": "The blank only adds HfO₂ to HfO₂, which should shift nothing, yet its vacuum step lies 0.41 ± 0.05 V from that of the stack with no layer, for an unknown cause. So the zero of these shifts is unsure by about that much, and those from the blank were mostly more negative than the measured ones. This layer's mean shift is negative from the blank and positive from the stack with no layer, so the calculation doesn't show which way it moves a threshold.", "threshold_shift_of_all_cells_V": {"mean": -0.16, "standard_error": 0.068, "cells": 128, "mean_from_the_stack_with_no_layer": 0.25}, "r2SCAN": {"vacuum_step_hafnia_less_silica_eV": -0.454, "slab_gap_eV": 2.849, "highest_filled_state_shares": {"O": 0.94, "Si": 0.0, "Hf": 0.04, "W": 0.01, "Zr": 0.01}, "lowest_empty_state_shares": {"O": 0.36, "Si": 0.01, "Hf": 0.01, "W": 0.53, "Zr": 0.09}, "threshold_shift_V": -1.484, "largest_force_left_eV_per_angstrom": 0.069, "dopants": {"W": {"effective_coordination_number": 4.44, "oxygen_bond_angstrom": 1.827, "share_of_its_oxygens_on_Si": 0.29, "share_of_its_oxygens_on_Hf": 0.21}, "Zr": {"effective_coordination_number": 5.37, "oxygen_bond_angstrom": 2.09, "share_of_its_oxygens_on_Si": 0.39, "share_of_its_oxygens_on_Hf": 0.26}}, "Si_O_Si_bridges": 39, "oxygens_on_one_Si": 18, "O_O_bonds": 0}, "structure_from_the_learned_potentials": {"cell_angstrom": [10.5, 10.5, 32.0], "elements": "O O Si O O O O Si O O O Si O O O Si O Si Si O O O O O O O Si O Si Si O O O Si O O Si O Si O Si O O O O Si O O Si O Si O O O O Si O O Si O O Si Si O O Si Si O Si Si O O O Hf O Hf O Hf Hf Hf Hf Hf O O O O O Hf O O O O O O O Hf O Hf O Hf O Hf O O Hf O Hf O Hf O O O Hf O O O O Hf O O O O O Hf O Hf Hf O O O Hf O Hf O O O O Hf O Hf O O O O W W Zr O O O O Zr O W O O O O Zr O W O W O O O O O O O O O O O W O O Zr O O O O Zr O O Zr", "tags": "011101100111100111110100110110010101000001100110000011000111101100001101111222121222221211121211222122211122121111222122121211211211111122222121111111111111111111111111111111111111111111", "positions_angstrom": [[8.967, 6.445, 8.511], [9.174, 1.694, 13.578], [4.578, 4.687, 14.951], [4.587, 6.978, 9.958], [9.405, 0.626, 8.397], [1.912, 4.268, 12.597], [9.287, 7.382, 12.911], [9.169, 3.607, 6.642], [5.308, 5.463, 5.683], [5.865, 1.263, 14.354], [6.689, 8.368, 12.726], [7.798, 7.275, 12.222], [1.993, 6.901, 11.034], [7.286, 8.563, 8.274], [1.901, 3.538, 7.924], [2.049, 2.85, 11.798], [0.966, 1.962, 12.677], [2.05, 4.358, 9.259], [9.711, 10.41, 9.791], [1.74, 9.372, 14.76], [4.008, 9.13, 7.763], [7.345, 5.789, 12.704], [6.119, 5.39, 8.116], [0.86, 5.498, 9.184], [7.287, 3.425, 13.657], [3.963, 8.007, 12.194], [3.455, 10.267, 8.759], [5.07, 10.268, 11.739], [2.063, 0.15, 15.737], [6.698, 5.622, 6.564], [3.082, 10.198, 5.602], [3.002, 9.241, 9.999], [2.336, 0.606, 7.935], [5.194, 8.996, 12.728], [7.866, 4.524, 6.217], [1.04, 1.308, 15.349], [9.377, 0.523, 6.77], [7.292, 7.122, 6.208], [1.704, 3.716, 6.321], [3.676, 7.601, 5.468], [1.979, 0.696, 6.34], [0.5, 0.452, 10.623], [3.79, 5.895, 14.299], [3.804, 6.419, 7.648], [4.608, 0.813, 9.282], [5.936, 2.578, 13.364], [3.324, 1.87, 11.539], [8.884, 2.026, 6.318], [8.414, 7.812, 9.185], [9.402, 3.874, 8.227], [4.685, 5.792, 8.839], [0.396, 0.261, 6.192], [1.535, 3.278, 10.34], [3.661, 4.649, 9.464], [2.661, 4.949, 5.758], [9.754, 5.168, 9.132], [0.123, 4.007, 5.96], [4.675, 3.485, 13.863], [5.185, 0.854, 15.784], [9.594, 5.171, 10.767], [7.768, 7.44, 10.616], [7.172, 8.71, 6.64], [8.148, 4.801, 13.71], [5.811, 2.173, 11.763], [8.358, 9.813, 6.272], [4.127, 9.036, 6.147], [3.829, 6.07, 6.065], [2.122, 2.226, 5.764], [3.318, 7.768, 10.688], [4.713, 1.172, 11.009], [5.762, 9.239, 5.974], [9.658, 8.822, 9.491], [7.271, 7.047, 22.55], [7.326, 3.224, 21.175], [2.021, 1.914, 20.846], [3.784, 9.44, 24.997], [0.282, 5.559, 26.477], [2.031, 1.604, 26.101], [3.908, 8.526, 20.935], [7.279, 4.196, 25.007], [5.496, 5.907, 22.3], [2.032, 6.856, 26.105], [9.022, 5.607, 24.526], [7.284, 8.004, 26.532], [9.019, 0.356, 24.514], [0.281, 8.002, 26.528], [3.847, 9.692, 22.792], [0.281, 4.193, 25.003], [7.242, 9.711, 22.786], [9.004, 7.201, 20.668], [7.339, 4.487, 22.83], [5.534, 8.326, 24.717], [5.61, 4.504, 20.881], [2.03, 5.606, 24.522], [1.995, 4.375, 21.002], [0.202, 8.458, 21.197], [7.279, 2.751, 26.53], [7.281, 9.442, 24.998], [9.028, 3.08, 24.714], [8.988, 5.948, 22.462], [9.03, 8.326, 24.714], [0.28, 9.441, 24.999], [7.276, 0.309, 26.472], [0.237, 4.452, 22.87], [7.28, 8.512, 21.021], [0.265, 9.745, 22.87], [9.027, 1.606, 26.1], [5.53, 3.08, 24.716], [2.055, 0.527, 22.375], [5.533, 5.608, 24.524], [5.52, 2.125, 20.427], [1.804, 2.492, 17.732], [0.356, 3.105, 21.259], [3.853, 1.738, 22.528], [3.783, 0.306, 26.47], [2.033, 3.077, 24.711], [0.282, 2.75, 26.523], [9.044, 0.605, 22.419], [5.528, 0.357, 24.512], [3.782, 8.001, 26.528], [7.509, 8.911, 18.794], [2.032, 8.327, 24.713], [1.346, 4.174, 15.764], [5.533, 6.855, 26.11], [5.532, 9.807, 20.784], [3.708, 3.244, 21.119], [5.529, 1.602, 26.1], [5.9, 10.001, 16.401], [3.592, 6.987, 22.223], [0.273, 0.309, 26.47], [5.512, 0.581, 22.357], [9.076, 2.085, 20.976], [1.892, 5.827, 22.396], [0.176, 7.111, 22.814], [1.097, 6.626, 20.669], [9.134, 4.688, 20.857], [7.278, 5.56, 26.488], [9.03, 6.857, 26.11], [3.778, 2.749, 26.53], [3.782, 4.193, 25.004], [2.028, 0.354, 24.518], [0.332, 1.705, 22.721], [3.781, 5.559, 26.479], [5.59, 7.303, 20.741], [7.544, 9.56, 17.134], [1.82, 8.193, 17.712], [0.12, 2.953, 14.742], [8.654, 0.33, 11.045], [0.363, 8.023, 18.868], [9.057, 9.722, 20.958], [10.311, 3.654, 19.039], [10.185, 5.887, 19.326], [0.537, 7.578, 16.387], [9.988, 0.735, 12.33], [3.066, 7.564, 16.465], [9.747, 4.454, 13.423], [8.413, 5.509, 15.196], [7.643, 2.905, 18.993], [10.358, 8.197, 14.645], [3.699, 3.73, 18.964], [7.286, 5.859, 16.711], [3.584, 0.662, 15.672], [9.296, 2.345, 18.224], [8.77, 5.902, 17.812], [1.493, 5.511, 18.166], [3.805, 4.5, 22.819], [8.03, 0.722, 17.431], [2.0, 9.481, 21.004], [3.083, 8.117, 19.045], [4.644, 9.065, 14.236], [10.268, 9.764, 13.188], [1.828, 9.966, 17.252], [6.278, 4.953, 17.924], [8.788, 9.061, 15.897], [2.313, 4.074, 17.364], [6.032, 5.192, 15.397], [5.468, 1.966, 16.93], [3.121, 7.715, 14.439], [10.191, 0.973, 18.698], [3.91, 4.18, 16.374], [7.182, 1.755, 22.545], [9.468, 2.826, 16.47], [5.542, 3.138, 18.486], [1.231, 7.006, 13.7], [6.79, 7.525, 16.698], [0.611, 5.792, 12.096]]}, "structure_after_r2SCAN": {"cell_angstrom": [10.5, 10.5, 32.0], "elements": "O O Si O O O O Si O O O Si O O O Si O Si Si O O O O O O O Si O Si Si O O O Si O O Si O Si O Si O O O O Si O O Si O Si O O O O Si O O Si O O Si Si O O Si Si O Si Si O O O Hf O Hf O Hf Hf Hf Hf Hf O O O O O Hf O O O O O O O Hf O Hf O Hf O Hf O O Hf O Hf O Hf O O O Hf O O O O Hf O O O O O Hf O Hf Hf O O O Hf O Hf O O O O Hf O Hf O O O O W W Zr O O O O Zr O W O O O O Zr O W O W O O O O O O O O O O O W O O Zr O O O O Zr O O Zr", "tags": "011101100111100111110100110110010101000001100110000011000111101100001101111222121222221211121211222122211122121111222122121211211211111122222121111111111111111111111111111111111111111111", "positions_angstrom": [[8.967, 6.445, 8.511], [9.159, 1.699, 13.484], [4.57, 4.715, 14.717], [4.624, 6.996, 9.924], [9.405, 0.626, 8.397], [1.908, 4.189, 12.628], [9.251, 7.364, 12.809], [9.169, 3.607, 6.642], [5.308, 5.463, 5.683], [5.874, 1.245, 14.142], [6.684, 8.355, 12.714], [7.76, 7.261, 12.165], [2.056, 6.842, 10.957], [7.286, 8.563, 8.274], [1.901, 3.538, 7.924], [2.077, 2.808, 11.776], [0.981, 1.901, 12.605], [2.059, 4.369, 9.252], [9.723, 10.38, 9.76], [1.729, 9.368, 14.579], [4.008, 9.13, 7.763], [7.314, 5.752, 12.551], [6.119, 5.39, 8.116], [0.86, 5.498, 9.184], [7.313, 3.408, 13.522], [3.984, 8.032, 12.117], [3.455, 10.267, 8.759], [5.12, 10.275, 11.687], [2.051, 0.145, 15.549], [6.698, 5.622, 6.564], [3.082, 10.198, 5.602], [2.988, 9.242, 9.979], [2.336, 0.606, 7.935], [5.204, 9.007, 12.681], [7.866, 4.524, 6.217], [1.006, 1.306, 15.243], [9.377, 0.523, 6.77], [7.292, 7.122, 6.208], [1.704, 3.716, 6.321], [3.676, 7.601, 5.468], [1.979, 0.696, 6.34], [0.508, 0.445, 10.56], [3.794, 5.901, 14.018], [3.804, 6.419, 7.648], [4.608, 0.813, 9.282], [5.963, 2.586, 13.204], [3.346, 1.838, 11.507], [8.884, 2.026, 6.318], [8.414, 7.812, 9.185], [9.402, 3.874, 8.227], [4.685, 5.792, 8.839], [0.396, 0.261, 6.192], [1.548, 3.298, 10.341], [3.667, 4.65, 9.462], [2.661, 4.949, 5.758], [9.754, 5.168, 9.132], [0.123, 4.007, 5.96], [4.686, 3.474, 13.672], [5.142, 0.908, 15.565], [9.57, 5.152, 10.743], [7.71, 7.464, 10.573], [7.172, 8.71, 6.64], [8.145, 4.8, 13.57], [5.852, 2.198, 11.601], [8.358, 9.813, 6.272], [4.127, 9.036, 6.147], [3.829, 6.07, 6.065], [2.122, 2.226, 5.764], [3.338, 7.763, 10.637], [4.739, 1.165, 10.958], [5.762, 9.239, 5.974], [9.682, 8.792, 9.469], [7.206, 7.177, 22.23], [7.269, 3.363, 20.834], [1.952, 2.027, 20.504], [3.702, 9.585, 24.636], [0.2, 5.704, 26.116], [1.949, 1.748, 25.74], [3.856, 8.636, 20.643], [7.198, 4.341, 24.646], [5.438, 6.015, 21.956], [1.95, 7.0, 25.744], [8.94, 5.751, 24.164], [7.202, 8.148, 26.171], [8.938, 0.5, 24.153], [0.2, 8.146, 26.167], [3.777, 9.829, 22.442], [0.2, 4.338, 24.642], [7.166, 9.855, 22.436], [8.928, 7.308, 20.338], [7.256, 4.627, 22.475], [5.453, 8.47, 24.355], [5.56, 4.617, 20.522], [1.949, 5.75, 24.161], [1.925, 4.481, 20.673], [0.132, 8.586, 20.84], [7.197, 2.896, 26.169], [7.199, 9.587, 24.636], [8.946, 3.224, 24.352], [8.926, 6.083, 22.122], [8.949, 8.47, 24.352], [0.199, 9.586, 24.638], [7.194, 0.454, 26.11], [0.149, 4.59, 22.512], [7.207, 8.616, 20.707], [0.191, 9.889, 22.5], [8.946, 1.75, 25.738], [5.448, 3.224, 24.355], [1.977, 0.644, 22.02], [5.451, 5.752, 24.163], [5.436, 2.236, 20.094], [1.761, 2.637, 17.53], [0.288, 3.222, 20.921], [3.778, 1.859, 22.195], [3.701, 0.451, 26.109], [1.951, 3.221, 24.35], [0.2, 2.894, 26.162], [8.966, 0.727, 22.056], [5.447, 0.501, 24.151], [3.7, 8.145, 26.167], [7.454, 8.949, 18.514], [1.95, 8.471, 24.352], [1.378, 4.276, 15.529], [5.451, 7.0, 25.749], [5.468, 9.92, 20.439], [3.635, 3.357, 20.807], [5.448, 1.746, 25.739], [5.842, 10.081, 16.228], [3.521, 7.101, 21.903], [0.192, 0.453, 26.109], [5.448, 0.72, 21.996], [9.009, 2.184, 20.577], [1.815, 5.953, 22.052], [0.108, 7.258, 22.478], [0.99, 6.71, 20.347], [9.037, 4.794, 20.523], [7.197, 5.704, 26.126], [8.949, 7.001, 25.748], [3.697, 2.893, 26.169], [3.7, 4.337, 24.643], [1.947, 0.498, 24.156], [0.246, 1.838, 22.368], [3.7, 5.703, 26.118], [5.527, 7.408, 20.423], [7.506, 9.637, 16.884], [1.808, 8.159, 17.498], [0.201, 2.993, 14.57], [8.643, 0.299, 10.978], [0.304, 8.161, 18.593], [8.978, 9.834, 20.612], [10.243, 3.776, 18.72], [10.092, 5.984, 19.021], [0.511, 7.548, 16.187], [9.964, 0.732, 12.258], [3.045, 7.472, 16.26], [9.738, 4.447, 13.289], [8.405, 5.586, 15.008], [7.559, 3.038, 18.652], [10.3, 8.172, 14.498], [3.649, 3.889, 18.682], [7.203, 5.985, 16.457], [3.546, 0.733, 15.422], [9.248, 2.416, 17.96], [8.682, 6.078, 17.543], [1.454, 5.657, 17.903], [3.748, 4.626, 22.464], [8.015, 0.792, 17.198], [1.94, 9.591, 20.658], [3.05, 8.073, 18.818], [4.614, 9.079, 14.163], [10.243, 9.744, 13.078], [1.902, 9.941, 17.058], [6.176, 5.131, 17.676], [8.759, 9.107, 15.672], [2.306, 4.202, 17.16], [6.04, 5.208, 15.125], [5.437, 2.067, 16.649], [3.096, 7.706, 14.275], [10.205, 1.076, 18.392], [3.913, 4.243, 16.147], [7.121, 1.893, 22.187], [9.442, 2.905, 16.213], [5.492, 3.274, 18.18], [1.202, 6.982, 13.548], [6.684, 7.642, 16.369], [0.649, 5.742, 12.026]]}, "run_times": ["melt and quench of 2 cells with the learned potential PET-MAD, 64 runs (186 atoms): 4,592 to 6,851 s each on 4 vCPUs (AMD EPYC).", "r²SCAN relaxation, 128 runs (186 atoms): 148 to 1,033 s each on 16 vCPUs (AMD EPYC, Intel Xeon).", "HSE06 single point, 4 runs (186 atoms): 611 to 1,264 s each on 16 vCPUs (AMD EPYC, Intel Xeon)."]}